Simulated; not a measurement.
{"subject": "Diffusion of S in place of Si, with one Si vacancy, along the coincidence interface of Si-terminated CoSi2(111) with two sheets of graphene", "series": ["Vacancies, alone or with a guest, diffusing along the coincidence interface of Si-terminated CoSi2(111) with two sheets of graphene, in which the moving element changes", "Diffusion of S in place of Si, with one Si vacancy, along interfaces of CoSi2 (fluorite), in which the liner or cap changes"], "method": "Plane-wave PAW r²SCAN+rVV10, at a cutoff of 510 eV, with no spin–orbit coupling, zero-point energy, tunnelling or entropy. The periodic cell has 192 sites and one defect, 11.3 Å from its images. Its size is fixed, as are the atoms at its second interface, 13.9 Å away through the CoSi2 and 6.7 Å on the other side. The sheets were kept from sliding as a whole. The perfect crystal's cell has 96 sites, and meshes that are about as dense. A learned potential proposed the defect's forms and the hops between them, some of several atoms at once, from 4.5 Å into the CoSi2, where heights are negative, to 1.0 Å beyond the interface. The guest wasn't tried on the sites of the C or inside that, where it may lie lower. An optimiser of ours then relaxed on r²SCAN+rVV10's forces the forms that might be lowest, and the forms and saddles of the lowest routes, aiming at 0.03 eV/Å, on 4 k-points and with a Gaussian smearing of 0.25 eV. Those runs had no spin. Hops in which atoms pass from site to site in a ring round the cell, or that take an antisite about half its width from the rest of the defect, were left out. Each relaxed hop was traced from end to end, in steps that move no atom by more than about 1 Å, so a short one may have no points but its ends and its top. No frequencies were calculated. Each energy is a single point on 27 k-points, with a search for lower electronic states, extrapolated from a smearing of 0.15 eV. There the program solves a few k-points and interpolates to the rest, and the search's trials take a coarser mesh. The other methods are such single points on r²SCAN+rVV10's deciding structures, on 27 k-points, scaled to their own volume of CoSi2: rev-vdW-DF2 (390 eV, lengths × 1.0081) and RPBE+D4 (390 eV, lengths × 0.994). Lengths, charges and moments are r²SCAN+rVV10's. A route is a chain of hops that carries S on without end, at least partly along the named direction, and its migration barrier is its highest point over that defect's lowest form. A guest and its vacancy or extra atom travel together, within about half the cell's width, so routes on which they part are left out. Of the host's atoms only Si was sent from site to site, so forms and routes with antisites weren't sought, though any that turned up count. They could raise or lower the barrier. Each migration barrier counts from the lowest state in its own cell, so where the interface binds the mover it can have a higher one than the crystal and still carry more.", "known_errors": "In random cases without a gap, a second search, twice as hard and on another potential, changed the easiest direction's value by 0.03 eV on average (2% of the mean value), and by over 0.1 eV in 4 of 32, and the other direction's by 0.02 eV on average (1% of the mean value), and by over 0.1 eV in 3 of 32. In tests, mostly of metals' grain boundaries, a new search in a cell of about twice the area changed the easiest direction's value by 0.15 eV on average (8% of the mean value), and by over 0.1 eV in 7 of 12, and the other direction's by 0.13 eV on average (6% of the mean value), and by over 0.1 eV in 3 of 11. One ordered boundary or interface at 0 K isn't a real one, which is more disordered and has many routes. ", "lab_check": "This sort missed its lab check, of activation energies along wires' interfaces. Differences between liners or caps were off by 0.39 eV, or 128% of their measured size. Real liners and caps are often amorphous, and ours are crystals.", "clean_interface": {"method": "r²SCAN+rVV10", "surface_cells_of_wire_and_partner": [3, 7], "angle_between_their_shortest_lattice_vectors_deg": 10.9, "wire_strain_percent": 0, "partner_principal_strains_percent": [0.1, 0.1], "wire_thickness_A": 13.9, "partner_thickness_A": 6.7, "wire_atoms_in_a_full_layer": 27, "wire_atoms_added_at_the_interface": 0, "wires_outer_layers": [{"atoms": 27, "spacing_from_the_partners_first_layer_A": 4.1}], "pairs_across_the_interface": {"Co-C": {"shortest_A": 4.15}, "Si-C": {"shortest_A": 3.4}}, "a_layer_of_the_wire": "It has 3 planes, over which its values are means. The outermost plane is 3.41 Å from the partner's first layer.", "work_of_separation_J_m2": 0.4, "work_of_parting_one_layer_within_the_wire_J_m2": 3.67, "found_by": "learned potentials' searches over translations and the number of the wire's formula units, with the lowest forms relaxed in r²SCAN+rVV10. The orientation and termination were chosen, and the interface was kept sharp."}, "in_the_perfect_crystal": [{"defect": "S in place of Si, with one Si vacancy", "searched": {"PET-MAD": {"starts": 97, "forms": 7, "paths": 15}, "r²SCAN+rVV10": {"forms": 2, "paths": 2}}, "forms": [{"form": "A", "S": {"neighbours_A": {"Co": [2.18, 2.18, 2.2, 2.2], "Si": [2.72, 2.72, 2.72, 2.73, 2.8]}, "next_atom_beyond_those_A": 3.69, "Voronoi_volume_A3": 13.8, "from_the_nearest_Si_site_A": 0.05, "Bader_charge_e": -0.68}, "emptiest_Si_site_before_it_was_emptied": {"neighbours_A": {"Co": [2.3, 2.3, 2.3, 2.3], "Si": [2.65, 2.65, 2.65, 2.65, 2.65, 2.65]}, "next_atom_beyond_those_A": 3.75, "Voronoi_volume_A3": 13.4}, "nearest_atom_to_that_site_now_A": 2.14, "S_to_that_A": 2.61, "over_the_lowest_form_eV": {"r²SCAN+rVV10": 0.0}}], "main_hops": [{"hop": 1, "between_forms": ["A", "one that isn't listed"], "atoms_that_move_A": [["Si", 2.74]], "Si_at_the_top": {"neighbours_A": {"Co": [2.12, 2.15]}, "next_atom_beyond_those_A": 2.54, "Voronoi_volume_A3": 15.4, "Bader_charge_e": 0.77}, "top_over_the_lowest_form_eV": {"r²SCAN+rVV10": 2.05}}, {"hop": 2, "between_forms": ["A", "A"], "atoms_that_move_A": [["S", 2.56]], "S_at_the_top": {"neighbours_A": {"Co": [2.1, 2.1]}, "next_atom_beyond_those_A": 2.45, "Voronoi_volume_A3": 14.8, "Bader_charge_e": -0.63}, "top_over_its_two_ends_eV": {"r²SCAN+rVV10": [2.1, 2.1]}, "top_over_the_lowest_form_eV": {"r²SCAN+rVV10": 2.1}}], "lowest_route_in_any_direction": {"hops_in_a_repeat": 6, "repeat_A": 3.76, "highest_hop": 2, "migration_barrier_eV": {"r²SCAN+rVV10": 2.1, "rev-vdW-DF2": 1.71, "RPBE+D4": 1.96}}}], "at_the_interface": [{"defect": "S in place of Si, with one Si vacancy", "searched": {"PET-MAD": {"starts": 416, "forms": 128, "paths": 126}, "r²SCAN+rVV10": {"forms": 13, "paths": 11, "further_tops_looked_at": 9}}, "forms": [{"form": "A", "S": {"height_A": -1.65, "neighbours_A": {"Co": [2.18, 2.18, 2.19], "Si": [2.68, 2.68]}, "next_atom_beyond_those_A": 3.6, "Voronoi_volume_A3": 19.3, "from_the_nearest_Si_site_A": 0.06, "Bader_charge_e": -0.65}, "emptiest_Si_site_before_it_was_emptied": {"height_A": -3.13, "neighbours_A": {"Co": [2.3, 2.3, 2.3, 2.3], "Si": [2.59, 2.59, 2.59, 2.65, 2.65, 2.65]}, "next_atom_beyond_those_A": 3.74, "Voronoi_volume_A3": 13.1}, "nearest_atom_to_that_site_now_A": 2.07, "S_to_that_A": 2.64, "over_the_lowest_form_eV": {"r²SCAN+rVV10": 0.0}}, {"form": "B", "S": {"height_A": -1.59, "neighbours_A": {"Co": [2.2, 2.22, 2.23], "Si": [2.68, 2.73, 2.75]}, "next_atom_beyond_those_A": 3.53, "Voronoi_volume_A3": 19.0, "from_the_nearest_Si_site_A": 0.13, "Bader_charge_e": -0.62}, "emptiest_Si_site_before_it_was_emptied": {"height_A": -1.71, "neighbours_A": {"Co": [2.26, 2.26, 2.26], "Si": [2.59, 2.59, 2.59]}, "next_atom_beyond_those_A": 3.42, "Voronoi_volume_A3": 19.4}, "nearest_atom_to_that_site_now_A": 2.21, "S_to_that_A": 3.76, "over_the_lowest_form_eV": {"r²SCAN+rVV10": 0.01}}, {"form": "C", "S": {"height_A": -1.59, "neighbours_A": {"Co": [2.2, 2.22, 2.23]}, "next_atom_beyond_those_A": 2.68, "Voronoi_volume_A3": 19.3, "from_the_nearest_Si_site_A": 0.12, "Bader_charge_e": -0.62}, "emptiest_Si_site_before_it_was_emptied": {"height_A": -1.71, "neighbours_A": {"Co": [2.26, 2.26, 2.26], "Si": [2.59, 2.59, 2.59]}, "next_atom_beyond_those_A": 3.65, "Voronoi_volume_A3": 19.1}, "nearest_atom_to_that_site_now_A": 2.21, "S_to_that_A": 3.77, "over_the_lowest_form_eV": {"r²SCAN+rVV10": 0.01}}, {"form": "D", "S": {"height_A": -1.59, "neighbours_A": {"Co": [2.2, 2.22, 2.23]}, "next_atom_beyond_those_A": 2.68, "Voronoi_volume_A3": 19.4, "from_the_nearest_Si_site_A": 0.12, "Bader_charge_e": -0.62}, "emptiest_Si_site_before_it_was_emptied": {"height_A": -1.7, "neighbours_A": {"Co": [2.27, 2.27, 2.27], "Si": [2.59, 2.59, 2.59]}, "next_atom_beyond_those_A": 3.4, "Voronoi_volume_A3": 19.3}, "nearest_atom_to_that_site_now_A": 2.22, "S_to_that_A": 3.77, "over_the_lowest_form_eV": {"r²SCAN+rVV10": 0.04}}], "main_hops": [{"hop": 1, "between_forms": ["B", "C"], "atoms_that_move_A": [["S", 3.78]], "S_at_the_top": {"height_A": -1.17, "neighbours_A": {"Co": [2.15, 2.37], "Si": [2.23]}, "next_atom_beyond_those_A": 2.79, "Voronoi_volume_A3": 20.0, "Bader_charge_e": -0.86}, "top_over_its_two_ends_eV": {"r²SCAN+rVV10": [1.47, 1.47]}, "top_over_the_lowest_form_eV": {"r²SCAN+rVV10": 1.49}}], "lowest_route_along_[-101]": {"hops_in_a_repeat": 10, "repeat_A": {"[-101]": 5.63, "[1-21]": 3.25}, "highest_hop": 1, "migration_barrier_eV": {"r²SCAN+rVV10": 1.49, "rev-vdW-DF2": 1.38, "RPBE+D4": 1.46}}, "lowest_route_along_[1-21]": {"hops_in_a_repeat": 10, "repeat_A": {"[-101]": 5.63, "[1-21]": 3.25}, "highest_hop": 1, "migration_barrier_eV": {"r²SCAN+rVV10": 1.49, "rev-vdW-DF2": 1.38, "RPBE+D4": 1.46}}}], "result": {"in the perfect crystal": {"migration_barrier_eV": {"r²SCAN+rVV10": 2.1, "rev-vdW-DF2": 1.71, "RPBE+D4": 1.96}}, "along [-101]": {"migration_barrier_eV": {"r²SCAN+rVV10": 1.49, "rev-vdW-DF2": 1.38, "RPBE+D4": 1.46}}, "along [1-21]": {"migration_barrier_eV": {"r²SCAN+rVV10": 1.49, "rev-vdW-DF2": 1.38, "RPBE+D4": 1.46}}, "segregation_energy_eV_negative_if_bound": {"r²SCAN+rVV10": -2.19, "rev-vdW-DF2": -1.9, "RPBE+D4": -2.48}, "easiest_top_over_the_lowest_state_in_the_perfect_crystal_eV": {"r²SCAN+rVV10": -0.7, "rev-vdW-DF2": -0.52, "RPBE+D4": -1.02}, "easiest_direction_less_the_perfect_crystal_eV": {"r²SCAN+rVV10": -0.61, "rev-vdW-DF2": -0.33, "RPBE+D4": -0.5}, "agreement": "The methods agree on the sign. In r²SCAN+rVV10, rev-vdW-DF2 and RPBE+D4 the migration barrier is lower along the interface. They span 0.28 eV, or 46% of the largest.", "with_the_segregation_energy_counted": {"about": "That difference plus the segregation energy is the change in the activation energy of the flux that this defect carries, while it's dilute and in equilibrium with the perfect crystal. A strongly bound one soon fills its sites, and then gains less. Another defect may carry more.", "easiest_direction_less_the_perfect_crystal_eV": {"r²SCAN+rVV10": -2.8, "rev-vdW-DF2": -2.23, "RPBE+D4": -2.98}, "agreement": "The methods agree on the sign. In r²SCAN+rVV10, rev-vdW-DF2 and RPBE+D4 that flux has a lower activation energy along the interface. They span 0.75 eV, or 25% of the largest."}, "log10_rates": {"about": "The common logarithm of (kT/h) exp(−E/kT), per second, with that migration barrier as E. The prefactor is assumed, and entropies and correlation are left out, so it may be off by a few powers of ten. It's for a defect that is already there.", "at_100_C": {"easiest direction": {"r²SCAN+rVV10": -7.2, "rev-vdW-DF2": -5.7, "RPBE+D4": -6.8, "spread": 1.5}, "perfect crystal": {"r²SCAN+rVV10": -15.5, "rev-vdW-DF2": -10.2, "RPBE+D4": -13.6, "spread": 5.3}}, "at_400_C": {"easiest direction": {"r²SCAN+rVV10": 2.0, "rev-vdW-DF2": 2.8, "RPBE+D4": 2.2, "spread": 0.8}, "perfect crystal": {"r²SCAN+rVV10": -2.6, "rev-vdW-DF2": 0.3, "RPBE+D4": -1.5, "spread": 2.9}}}}, "structures": {"of": "S in place of Si, with one Si vacancy, at the interface, relaxed in r²SCAN+rVV10", "cell_A": [[5.6295, 9.7506, 0.0], [-11.259, 0.0, 0.0], [0.0, 0.0, 20.6422]], "interface_at_z_A": 10.32, "symbols": "Co Co Co C C C C C C C C C C C C C C Co Co Co C C C C C C C C C C C C C C Co Co Co C C C C C C C C C C C C C C Si Si Si Si Si Si Si Si Si Si Si Si Si Si Si Si Si Si Co Co Co Co Co Co Co Co Co C C C C C C C C C C C C C C Co Co Co Co Co Co Co Co Co C C C C C C C C C C C C C C Co Co Co Co Co Co Co Co Co C C C C C C C C C C C C C C Si Si Si Si Si Si Si Si Si Si Si Si Si Si Si Si Si Si Si Si Si Si Si Si Si Si Si Si Si Si Si Si Si Si Si Si Si Si Si Si Si Si Si Si Si Si Si Si Si Si Si Si S", "lowest_form_A": [[-5.38, 8.97, 19.42], [-1.63, 2.47, 19.42], [-3.5, 5.71, 19.42], [-1.63, 4.63, 15.36], [-1.89, 3.24, 15.36], [-4.04, 5.1, 15.36], [-4.31, 3.7, 15.36], [-3.24, 2.78, 15.37], [-3.5, 7.88, 15.37], [-0.82, 2.31, 15.36], [-1.09, 0.92, 15.36], [-0.02, 6.49, 15.36], [-0.29, 5.1, 15.36], [-4.84, 7.42, 15.37], [-5.11, 6.02, 15.36], [-2.43, 6.95, 15.37], [-2.7, 5.56, 15.36], [0.25, 5.72, 19.42], [4.0, -0.78, 19.42], [2.13, 2.46, 19.42], [4.0, 1.38, 15.36], [3.74, -0.01, 15.36], [1.59, 1.85, 15.36], [1.32, 0.45, 15.36], [2.39, -0.48, 15.37], [2.13, 4.63, 15.37], [4.81, -0.94, 15.36], [4.54, -2.33, 15.36], [5.61, 3.24, 15.36], [5.34, 1.85, 15.36], [0.79, 4.17, 15.37], [0.52, 2.78, 15.36], [3.2, 3.7, 15.37], [2.93, 2.31, 15.36], [0.25, 12.22, 19.42], [4.0, 5.72, 19.42], [2.13, 8.96, 19.42], [4.0, 7.88, 15.36], [3.74, 6.49, 15.36], [1.59, 8.35, 15.36], [1.32, 6.95, 15.36], [2.39, 6.02, 15.37], [2.13, 11.13, 15.37], [4.81, 5.56, 15.36], [4.54, 4.17, 15.36], [5.61, 9.74, 15.36], [5.34, 8.35, 15.36], [0.79, 10.67, 15.37], [0.52, 9.28, 15.36], [3.2, 10.2, 15.37], [2.93, 8.81, 15.36], [-3.5, 3.55, 18.77], [-5.38, 6.8, 18.77], [-1.63, 6.8, 18.77], [-5.38, 4.63, 20.19], [-1.63, 4.63, 20.19], [-3.5, 7.88, 20.19], [2.12, 0.3, 18.77], [0.25, 3.55, 18.77], [4.0, 3.55, 18.77], [0.25, 1.38, 20.19], [4.0, 1.38, 20.19], [2.13, 4.63, 20.19], [2.12, 6.8, 18.77], [0.25, 10.05, 18.77], [4.0, 10.05, 18.77], [0.25, 7.88, 20.19], [4.0, 7.88, 20.19], [2.13, 11.13, 20.19], [-3.53, 7.87, 1.87], [-5.38, 4.66, 1.88], [-1.63, 4.63, 1.84], [-1.63, 6.79, 4.89], [-3.5, 3.53, 4.88], [-5.38, 6.8, 5.08], [-5.31, 8.8, 7.89], [-1.61, 2.47, 7.94], [-3.6, 5.85, 7.89], [-1.63, 4.63, 11.99], [-2.97, 4.17, 11.99], [-4.04, 5.1, 11.99], [-5.38, 4.63, 11.99], [-3.24, 2.78, 11.99], [-4.58, 8.81, 11.98], [-0.82, 2.31, 11.99], [-2.16, 1.85, 11.99], [-0.02, 6.49, 12.0], [-1.36, 6.03, 11.99], [-4.84, 7.42, 11.98], [-0.55, 3.7, 11.99], [-2.43, 6.96, 11.99], [-3.77, 6.49, 11.98], [2.13, 4.63, 1.84], [0.25, 1.38, 1.84], [4.0, 1.38, 1.84], [3.99, 3.53, 4.87], [2.12, 0.3, 4.89], [0.25, 3.54, 4.87], [0.27, 5.7, 7.94], [3.93, -0.83, 7.95], [2.12, 2.49, 7.94], [4.0, 1.38, 11.99], [2.66, 0.92, 11.99], [1.59, 1.85, 12.0], [0.25, 1.38, 11.99], [2.4, -0.47, 11.99], [1.05, 5.56, 11.99], [4.81, -0.94, 11.99], [3.47, -1.4, 11.99], [5.61, 3.24, 12.0], [4.27, 2.78, 11.99], [0.79, 4.17, 11.99], [5.08, 0.45, 11.99], [3.2, 3.7, 11.99], [1.86, 3.24, 11.99], [2.13, 11.13, 1.83], [0.25, 7.88, 1.84], [4.02, 7.87, 1.88], [3.99, 10.06, 4.88], [2.1, 6.79, 4.87], [0.23, 10.03, 4.87], [0.26, 12.18, 7.91], [4.18, 5.82, 7.85], [2.11, 8.99, 7.91], [4.0, 7.88, 11.98], [2.66, 7.42, 11.99], [1.59, 8.35, 12.0], [0.25, 7.88, 12.0], [2.4, 6.03, 11.99], [1.05, 12.06, 11.99], [4.81, 5.56, 11.99], [3.47, 5.1, 11.99], [5.61, 9.74, 11.99], [4.27, 9.28, 11.98], [0.79, 10.67, 11.99], [5.08, 6.96, 11.98], [3.2, 10.21, 11.99], [1.86, 9.74, 11.99], [-1.63, 2.46, 1.07], [-3.51, 5.72, 1.07], [-5.38, 8.96, 1.07], [-3.5, 3.55, 2.58], [-5.38, 6.8, 2.72], [-1.63, 6.8, 2.58], [-5.38, 4.64, 4.17], [-1.63, 4.63, 4.15], [-3.52, 7.87, 4.16], [-1.62, 2.46, 5.65], [-3.49, 5.68, 5.64], [-5.4, 8.99, 5.64], [-3.5, 3.58, 7.18], [-1.58, 6.77, 7.15], [-5.36, 4.56, 8.54], [-1.71, 4.68, 8.54], [3.98, -0.8, 1.07], [2.12, 2.46, 1.06], [0.25, 5.72, 1.06], [2.12, 0.29, 2.58], [0.25, 3.55, 2.57], [4.0, 3.55, 2.57], [0.24, 1.38, 4.15], [4.0, 1.37, 4.13], [2.12, 4.63, 4.13], [4.0, -0.79, 5.65], [2.12, 2.47, 5.65], [0.26, 5.7, 5.65], [2.12, 0.35, 7.15], [0.26, 3.55, 7.16], [4.02, 3.57, 7.17], [0.25, 1.27, 8.54], [4.02, 1.39, 8.55], [2.28, 4.72, 8.54], [4.01, 5.72, 1.06], [2.14, 8.95, 1.07], [0.25, 12.23, 1.07], [2.13, 6.8, 2.57], [0.25, 10.05, 2.56], [4.0, 10.05, 2.57], [0.24, 7.88, 4.13], [4.01, 7.87, 4.17], [2.11, 11.12, 4.14], [3.97, 5.7, 5.62], [2.11, 8.97, 5.63], [0.25, 12.2, 5.63], [2.16, 6.8, 7.17], [0.2, 10.02, 7.17], [4.03, 10.02, 7.18], [0.27, 7.89, 8.55], [3.95, 7.94, 8.55], [2.13, 11.13, 8.54], [-3.49, 7.89, 8.67]], "top_of_the_easiest_route_A": [[-5.38, 8.97, 19.42], [-1.63, 2.47, 19.42], [-3.5, 5.71, 19.42], [-1.63, 4.63, 15.36], [-1.89, 3.24, 15.36], [-4.04, 5.1, 15.36], [-4.31, 3.7, 15.36], [-3.24, 2.78, 15.37], [-3.5, 7.88, 15.37], [-0.82, 2.31, 15.36], [-1.09, 0.92, 15.36], [-0.02, 6.49, 15.36], [-0.29, 5.1, 15.36], [-4.84, 7.42, 15.37], [-5.11, 6.02, 15.36], [-2.43, 6.95, 15.37], [-2.7, 5.56, 15.36], [0.25, 5.72, 19.42], [4.0, -0.78, 19.42], [2.13, 2.46, 19.42], [4.0, 1.38, 15.36], [3.74, -0.01, 15.36], [1.59, 1.85, 15.36], [1.32, 0.45, 15.36], [2.39, -0.48, 15.37], [2.13, 4.63, 15.37], [4.81, -0.94, 15.36], [4.54, -2.33, 15.36], [5.61, 3.24, 15.36], [5.34, 1.85, 15.36], [0.79, 4.17, 15.37], [0.52, 2.78, 15.36], [3.2, 3.7, 15.37], [2.93, 2.31, 15.36], [0.25, 12.22, 19.42], [4.0, 5.72, 19.42], [2.13, 8.96, 19.42], [4.0, 7.88, 15.36], [3.74, 6.49, 15.36], [1.59, 8.35, 15.36], [1.32, 6.95, 15.36], [2.39, 6.02, 15.37], [2.13, 11.13, 15.37], [4.81, 5.56, 15.36], [4.54, 4.17, 15.36], [5.61, 9.74, 15.36], [5.34, 8.35, 15.36], [0.79, 10.67, 15.37], [0.52, 9.28, 15.36], [3.2, 10.2, 15.37], [2.93, 8.81, 15.36], [-3.5, 3.55, 18.77], [-5.38, 6.8, 18.77], [-1.63, 6.8, 18.77], [-5.38, 4.63, 20.19], [-1.63, 4.63, 20.19], [-3.5, 7.88, 20.19], [2.12, 0.3, 18.77], [0.25, 3.55, 18.77], [4.0, 3.55, 18.77], [0.25, 1.38, 20.19], [4.0, 1.38, 20.19], [2.13, 4.63, 20.19], [2.12, 6.8, 18.77], [0.25, 10.05, 18.77], [4.0, 10.05, 18.77], [0.25, 7.88, 20.19], [4.0, 7.88, 20.19], [2.13, 11.13, 20.19], [-3.5, 7.88, 1.83], [-5.38, 4.63, 1.83], [-1.63, 4.63, 1.85], [-1.64, 6.79, 4.88], [-3.52, 3.53, 4.86], [-5.37, 6.79, 4.83], [-5.38, 8.86, 8.01], [-1.64, 2.43, 7.94], [-3.54, 5.69, 7.93], [-1.63, 4.63, 12.0], [-2.97, 4.17, 12.0], [-4.04, 5.1, 12.03], [-5.38, 4.63, 12.02], [-3.24, 2.77, 11.99], [-4.58, 8.81, 12.05], [-0.82, 2.31, 12.0], [-2.16, 1.85, 12.0], [-0.02, 6.49, 12.0], [-1.36, 6.02, 12.01], [-4.84, 7.42, 12.08], [-0.56, 3.7, 12.0], [-2.43, 6.95, 12.02], [-3.77, 6.49, 12.06], [2.12, 4.63, 1.85], [0.25, 1.38, 1.85], [4.0, 1.38, 1.86], [3.98, 3.55, 4.89], [2.11, 0.29, 4.89], [0.23, 3.54, 4.9], [0.25, 5.72, 7.94], [3.96, -0.8, 7.94], [2.1, 2.46, 7.93], [4.0, 1.38, 11.98], [2.66, 0.92, 12.0], [1.59, 1.84, 12.0], [0.25, 1.38, 12.01], [2.39, -0.48, 12.01], [1.05, 5.56, 12.0], [4.8, -0.94, 11.99], [3.46, -1.4, 12.01], [5.61, 3.24, 11.99], [4.27, 2.77, 11.98], [0.78, 4.17, 12.0], [5.07, 0.45, 11.98], [3.2, 3.7, 11.99], [1.86, 3.24, 11.99], [2.12, 11.12, 1.85], [0.25, 7.88, 1.86], [4.0, 7.88, 1.84], [4.0, 10.02, 4.91], [2.13, 6.78, 4.91], [0.22, 10.04, 4.94], [0.24, 12.27, 7.93], [4.09, 5.73, 8.0], [2.07, 8.97, 7.92], [4.0, 7.88, 12.04], [2.66, 7.42, 12.02], [1.59, 8.35, 12.0], [0.25, 7.88, 12.0], [2.39, 6.02, 12.01], [1.05, 12.06, 11.98], [4.8, 5.56, 12.04], [3.46, 5.1, 12.01], [5.61, 9.74, 12.03], [4.27, 9.28, 12.03], [0.78, 10.67, 11.98], [5.07, 6.95, 12.07], [3.2, 10.2, 12.0], [1.86, 9.74, 11.99], [-1.63, 2.46, 1.07], [-3.5, 5.71, 1.06], [-5.38, 8.96, 1.06], [-3.51, 3.54, 2.57], [-5.38, 6.8, 2.56], [-1.63, 6.8, 2.58], [-5.39, 4.61, 4.11], [-1.64, 4.62, 4.14], [-3.5, 7.89, 4.11], [-1.65, 2.45, 5.66], [-3.51, 5.69, 5.64], [-5.37, 8.95, 5.68], [-3.49, 3.55, 7.15], [-5.43, 6.79, 7.0], [-1.67, 6.77, 7.18], [-1.62, 4.61, 8.53], [4.01, -0.78, 1.07], [2.13, 2.46, 1.07], [0.25, 5.72, 1.07], [2.12, 0.29, 2.58], [0.25, 3.54, 2.59], [4.0, 3.55, 2.58], [0.24, 1.38, 4.14], [3.98, 1.38, 4.16], [2.11, 4.62, 4.14], [3.97, -0.8, 5.67], [2.12, 2.45, 5.66], [0.23, 5.72, 5.66], [2.1, 0.28, 7.19], [0.24, 3.54, 7.2], [3.99, 3.56, 7.19], [0.22, 1.34, 8.58], [3.98, 1.4, 8.56], [2.13, 4.65, 8.59], [4.0, 5.71, 1.06], [2.12, 8.96, 1.07], [0.25, 12.21, 1.06], [2.12, 6.79, 2.6], [0.25, 10.05, 2.61], [4.0, 10.04, 2.59], [0.25, 7.87, 4.16], [4.0, 7.87, 4.14], [2.12, 11.1, 4.16], [4.0, 5.69, 5.67], [2.12, 8.95, 5.65], [0.24, 12.22, 5.66], [2.16, 6.77, 7.2], [0.19, 10.07, 7.24], [4.03, 10.01, 7.2], [0.23, 7.88, 8.54], [3.87, 7.93, 8.62], [2.11, 11.12, 8.54], [-4.88, 6.84, 9.15]]}, "run_times": ["r²SCAN+rVV10 stresses of the perfect crystal, for its lattice, in the DFT code (3 atoms): 8 s on 16 vCPUs (AMD EPYC).", "search for forms and paths on the learned potential PET-MAD (191 atoms): 3,840 s on 16 vCPUs (AMD EPYC).", "r²SCAN+rVV10 relaxations of forms, paths and saddles in the DFT code, 12 runs (191 atoms): 16 to 105 s each on one H100.", "force constants on the learned potential PET-MAD, from which DFT's optimiser starts, 10 runs (191 atoms): 96 to 531 s each on 8 vCPUs (AMD EPYC, Intel Xeon).", "search for forms and paths on the learned potential PET-MAD, 13 runs (95 to 191 atoms): 3 to 635 s each on 8 vCPUs (AMD EPYC, Intel Xeon).", "r²SCAN+rVV10 single point, with a search for lower electronic states, in the DFT code, 6 runs (191 to 192 atoms): 36 to 43 s each on one H100.", "rev-vdW-DF2 stresses of the perfect crystal, for its lattice, in the DFT code (3 atoms): 11 s on 16 vCPUs (AMD EPYC).", "rev-vdW-DF2 single point, with a search for lower electronic states, in the DFT code, 3 runs (191 atoms): 23 to 27 s each on one H100.", "RPBE+D4 stresses of the perfect crystal, for its lattice, in the DFT code (3 atoms): 8 s on 16 vCPUs (AMD EPYC).", "RPBE+D4 single point, with a search for lower electronic states, in the DFT code, 4 runs (191 to 192 atoms): 20 to 22 s each on one H100.", "rev-vdW-DF2 single point, with a search for lower electronic states, in the DFT code (192 atoms): 20 s on one H200.", "r²SCAN+rVV10 relaxations of forms, paths and saddles in the DFT code, 4 runs (95 atoms): 226 to 588 s each on 8 vCPUs (AMD EPYC 9755).", "r²SCAN+rVV10 single point, with a search for lower electronic states, in the DFT code, 4 runs (95 to 96 atoms): 494 to 640 s each on 8 vCPUs (AMD EPYC, AMD EPYC 9755).", "rev-vdW-DF2 single point, with a search for lower electronic states, in the DFT code, 4 runs (95 to 96 atoms): 200 to 285 s each on 8 vCPUs (AMD EPYC, AMD EPYC 9755).", "RPBE+D4 single point, with a search for lower electronic states, in the DFT code, 4 runs (95 to 96 atoms): 231 to 276 s each on 8 vCPUs (AMD EPYC, AMD EPYC 9755)."]}